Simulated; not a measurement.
{"formula": "Rb2InSbI6", "space_group": "R3", "property": "Mössbauer parameters", "of": {"nucleus": "121Sb"}, "method": {"name": "r²SCAN+rVV10", "program": "dft", "known_error": "In our tests its isomer shifts missed 16 measured ones by 0.5 mm/s on average, and its quadrupole couplings missed 83 measured ones of various elements, three of them Sb's, by 10% in the median."}, "notes": ["The parameters are for atoms at rest. Velocities are for the γ ray of 37.13 keV. The coupling is eQVzz, for the ground level's tabulated quadrupole moment Q of −543 mb (Stone, IAEA, INDC(NDS)-0833, 2021).", "The isomer shift is against InSb, from the density at the nucleus by a straight line that is fitted to the measured shifts of 16 sites. In our tests that line put InSb itself at +0.47 mm/s, and not at zero. How well it ranks similar crystals hasn't been tested.", "Spin–orbit coupling is left out, which can move the gradients at and beside In, Sb and I. In our tests it moved some heavy elements' by next to nothing, and Bi's in Bi₂Se₃ by over half.", "The remaining notes are on the crystal's structure and ground state.", "With spin–orbit coupling a gap in r²SCAN+rVV10 is usually too narrow, so it needn't be nearer the real one than the gap without."], "caution": "The crystal's structure or ground state is in some doubt; see the notes after the results.", "structure": {"cell": {"a": 8.698, "c": 20.669}, "sites": [["Rb", "3a", 0, 0, 0], ["Rb", "3a", 0, 0, 0.4951], ["In", "3a", 0, 0, 0.2298], ["Sb", "3a", 0, 0, 0.7282], ["I", "9b", 0.0112, 0.4301, 0.4764], ["I", "9b", 0.0979, 0.7467, 0.3104]], "relaxed_in": "r²SCAN+rVV10", "starting_structure": "a calculated one from the Alexandria database"}, "values": {"sites": {"Sb": {"isomer_shift_mm_per_s": -7.87, "quadrupole_coupling_mm_per_s": 0.08, "Vzz_1e21_V_per_m2": -0.172, "asymmetry": 0, "Vzz_axis": "along c"}}}, "ground_state": {"method": "r²SCAN+rVV10", "program": "dft", "energy_above_hull_meV_per_atom": 83, "magnetic_order": "none"}, "notes_on_the_results": {"notes": ["By Löwdin's projections, Sb's valence shell holds 1.96 s and 2.50 p electrons, of which the p orbital along the axis of Vzz holds 0.83 electrons, and the two across it 0.83 each on average. These counts move charge from anions to cations, so they compare only between sites with like neighbours, and to about 0.03 electron. In our tests an imbalance of under 0.2 electron followed the gradient poorly. In a few test crystals an s electron was worth about −19 mm/s of shift, and a p electron +1.", "The remaining notes are on the crystal's structure and ground state.", "In r²SCAN+rVV10, a gap as narrow as this crystal's is often half the real one, or less."]}, "run_times": {"this_property": ["r²SCAN+rVV10 single point with electric field gradients (10 atoms, 98 k-points): 40 s on 4 vCPUs (Intel Xeon).", "r²SCAN+rVV10 single point (10 atoms, 98 k-points): 49 s on 4 vCPUs (Intel Xeon).", "Together these used 5.9 vCPU-minutes."]}}